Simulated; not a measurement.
{"formula": "K2BeO2", "space_group": "P2_1/c", "property": "relaxed structure and formation energy", "method": {"name": "r²SCAN", "program": "dft", "known_error": "On oxides and halides in our tests, it missed measured formation enthalpies by 0.07 eV per atom and volumes by 1% on average. Its competing phases and elements may have used any of our builds. Put on one zero, their energies agreed within 0.13 meV per atom in nine of ten, but about one magnetic run in fifty ended in another state."}, "notes": ["A learned potential took the relaxation's first steps, and DFT finished it. No distortion of lower symmetry was looked for, except any that an order of spins or orbitals brings, so the crystal may be unstable against one.", "The hull is built from a list of measured and predicted phases of these elements, in the same method. Most of those were relaxed by a learned potential and then loosely by DFT, which in a few left the potential's cell as it was.", "A label such as K1 counts that element's sites, in the structure's order.", "The formation energy is relative to bcc K, hcp Be and O₂ molecules.", "The gap in r²SCAN is typically 20 to 30% too narrow, by our tests."], "caution": "Some of these results are doubtful; see the notes after them.", "values": {"formation_energy_eV_per_atom": -2.008, "energy_above_hull_meV_per_atom": 1, "cohesive_energy_eV_per_atom": 4.24, "band_gap_eV": 3.72, "gap_is_direct": false, "least_direct_gap_eV": 3.85, "density_g_per_cm3": 2.49, "volume_Å3_per_atom": 15.89, "magnetic_order": "none", "dimensions_of_bonding": 3, "is_polar": false, "nearest_neighbours_Å": {"Be–O": 1.49, "K–O": 2.65}, "neighbours": {"K1": "5 O at 2.65 to 3.11 Å, 2 Be at 2.92 and 3.08 Å and 1 K at 3.07 Å [1 more O at 3.37 Å]", "K2": "6 O at 2.67 to 3.15 Å, 2 Be at 2.91 and 3.02 Å and 1 K at 3.07 Å", "Be": "3 O (1 at 1.49, 1 at 1.58 and 1 at 1.59 Å) [distorted BeO₃ trigonal plane]", "O1": "1 Be at 1.49 Å and 7 K at 2.67 to 3.15 Å", "O2": "2 Be at 1.58 and 1.59 Å (80° apart) and 4 K at 2.65 to 2.83 Å"}, "shortest_distances_of_other_pairs_Å": {"Be–Be": 2.05}, "lowest_mixture_of_other_formulas": [{"formula": "K4Be3O5", "space_group": "C2/c", "share_of_atoms": 0.6, "formation_energy_eV_per_atom": -2.203, "structure_is_from": "the Materials Project"}, {"formula": "K4BeO3", "space_group": "P-1", "share_of_atoms": 0.4, "formation_energy_eV_per_atom": -1.717, "structure_is_by_analogy": true}], "energy_above_that_mixture_meV_per_atom": 1}, "structure": {"cell": {"a": 7.078, "b": 5.706, "c": 10.61, "beta": 132.14}, "sites": [["K", "4e", 0.1607, 0.0624, 0.2573], ["K", "4e", 0.2504, 0.6603, 0.1107], ["Be", "4e", 0.3998, 0.084, 0.0243], ["O", "4e", 0.2499, 0.2029, 0.058], ["O", "4e", 0.3265, 0.6392, 0.4088]], "relaxed_in": "r²SCAN", "before_relaxation": {"source": "a calculated one from the Materials Project", "space_group": "P2_1/c", "cell": {"a": 7.074, "b": 5.733, "c": 10.568, "beta": 132}, "sites": [["K", "4e", 0.1594, 0.0612, 0.2567], ["K", "4e", 0.2514, 0.6591, 0.1113], ["Be", "4e", 0.3978, 0.0845, 0.0227], ["O", "4e", 0.2466, 0.2041, 0.0559], ["O", "4e", 0.328, 0.6406, 0.4098]]}}, "notes_on_the_results": {"notes": ["Through its 3 O, Be shares an edge with 1 Be. That count leaves out K.", "Learned potentials relaxed some other structures of this formula and put them higher, and DFT didn't calculate them, so one may still be lower. The nearest is in space group Ibam, and is estimated to lie about 55 meV per atom higher.", "The relaxed crystal is itself among the listed phases, one from the Materials Project, and the Materials Project or the COD lists a sample in its space group.", "No moments survive from a start with parallel spins.", "The band gap is indirect, from the zone-boundary point k = (0.5, 0, −1) to Γ. The least direct gap lies at Γ. Here k is in the reciprocal axes of the conventional cell."]}, "run_times": {"relaxation_and_ground_state": ["r²SCAN single point (20 atoms, 36 k-points, spin-polarised): 16 s on 4 vCPUs (AMD EPYC).", "r²SCAN single point (20 atoms, 120 k-points): 10 s on 16 vCPUs (AMD EPYC).", "r²SCAN relaxation (20 atoms, 36 k-points, 5 steps): 11 s on 16 vCPUs (AMD EPYC).", "r²SCAN single point with band energies (20 atoms, 36 k-points, bands at 75 k-points): 8 s on 16 vCPUs (AMD EPYC).", "r²SCAN single point with band energies (20 atoms, 36 k-points, bands at 11 k-points): 14 s on 4 vCPUs (AMD EPYC).", "Together these used 9.7 vCPU-minutes."]}}